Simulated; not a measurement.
{"formula": "Pd5Pt3", "space_group": "I-4m2", "property": "magnetocrystalline anisotropy and orbital moments", "method": {"name": "r²SCAN with spin–orbit coupling, in the projected form, by second variation, summed by tetrahedra, without the spins' canting", "program": "dft", "known_error": "On 20 ferromagnetic metals in our tests, given their measured structures and orders, it had the measured easy direction for 16 and the anisotropy constant within a factor of two for 10, but another order can reverse its sign. r²SCAN has no unique form for spins that can tilt. On 60 random magnets with small cells, in the DFT code but with smearing, older PAW data and coarser k-meshes, the spin–orbit part in its multicollinear form, which we trust less, differed from the projected form's by a median of 21%, and had the other sign for 6."}, "notes": ["The anisotropy field is 2K/M, the magnetic hardness is √(K/μ₀M²), and the bound on the energy product is for a coercivity as large as that field.", "With so heavy an element, second variation can be a third off a self-consistent result.", "The anisotropy is for 0 K, and includes the dipolar energy. We haven't tested the orbital moments against measurements.", "An element's sites are numbered as they come in the structure.", "The remaining notes are on the crystal's structure and ground state.", "The magnetic orders were compared without spin–orbit coupling, which is strong on Pt, and can change which is lowest."], "caution": "The crystal's structure or ground state is in some doubt; see the notes after the results.", "values": {"anisotropy_constant_MJ_per_m3": 1.04, "anisotropy_energy_meV_per_magnetic_atom": 0.097, "easy_axis": "c", "direction_is_clear_of_the_k_point_error": true, "anisotropy_field_T": 7.8, "magnetic_hardness_parameter": 3.43, "bound_on_the_energy_product_kJ_per_m3": 22, "spin_magnetisation_T": 0.33, "orbital_moments_μB": {"spins along c": {"Pd1": -0.02, "Pd2": 0.031, "Pd3": -0.005, "Pt1": 0.151, "Pt2": 0.172}, "spins along [110]": {"Pd1": -0.013, "Pd2": 0.011, "Pd3": 0.011, "Pt1": 0.143, "Pt2": 0.167}}}, "structure": {"cell": {"a": 3.925, "c": 15.618}, "sites": [["Pd", "2a", 0, 0, 0], ["Pd", "4e", 0, 0, 0.2508], ["Pd", "4f", 0, 0.5, 0.1244], ["Pt", "2b", 0, 0, 0.5], ["Pt", "4f", 0, 0.5, 0.6255]], "relaxed_in": "r²SCAN", "starting_structure": "a calculated one from the Alexandria database"}, "ground_state": {"method": "r²SCAN", "program": "dft", "energy_above_hull_meV_per_atom": 10, "magnetic_order": "ferromagnetic", "kind_of_order_is_decided_in_this_method": false}, "notes_on_the_results": {"notes": ["Spin–orbit coupling is added to the collinear state by second variation. In r²SCAN the spin moments within atomic spheres are Pd1 0.42, Pd2 0.42, Pd3 0.41, Pt1 0.49, Pt2 0.49 μB. The magnetic atoms are taken to be those of Pd1, Pd2, Pd3, Pt1 and Pt2.", "The easy axis is c. Spins at right angles to it, along [110], cost 0.097 meV per magnetic atom more, so K = 1.04 MJ/m³, to within about 0.17 from the k-points and how they are summed.", "In meV per magnetic atom, the energy along [110] less that along c is made of +0.078 from spin–orbit coupling in second variation with smearing, +0.019 from removing the smearing and +0.000 from the dipolar fields between the atoms (without a sample's shape). Half the change in each element's spin–orbit energy is Pd −0.078, Pt +0.162. That splits what two elements cause together equally between them, and would add up to the first part if second order were exact.", "Orbital moments are means over a site's atoms, projected on orthogonalised (Löwdin) atomic orbitals, in second variation, and positive where parallel to the atom's spin.", "The dipolar part is summed over the spin density of the run without spin–orbit coupling. It leaves out each atom's field on itself, taking an atom to be all the points that lie nearest to it.", "In its projected form, r²SCAN sees the spin density only along the direction that is being tested, so a tilt of the spins away from that direction has no exchange field. Symmetry lets the spins cant when they lie along some of these directions. The projected form leaves out the energy of that canting, which can exceed the whole anisotropy, and reverse its sign.", "The moments in this calculation differ from the ground state's by up to 0.15 μB, so it may be in another electronic state, with another anisotropy.", "The finest k-mesh has 13,824 points. The directions' energies are summed on it by tetrahedra, which have no smearing but converge more slowly with the k-mesh. The density, the spin and orbital moments and the elements' shares have a Gaussian smearing of 0.1 eV. The PAW data and the cutoff, of 627 eV, are the defaults of the DFT code.", "The remaining notes are on the crystal's structure and ground state.", "The crystal lies 10 meV per atom above another structure of this formula, one from Alexandria in space group R-3m.", "The magnetic order is undecided, since the lowest states are too close to rank with confidence. DFT often gives a metal weak moments that the real one lacks, so this one's may not be real.", "Spin–orbit coupling takes the ground state's largest spin moment from 0.38 to 0.18 μB."]}, "run_times": {"this_property": ["r²SCAN single point (8 atoms, 512 k-points, spin-polarised): 3.1 min on 4 vCPUs (Intel Xeon).", "NumPy and SciPy, dipolar sum over the spin density: 10 s on 4 vCPUs (Intel Xeon).", "r²SCAN single point with force-theorem magnetic anisotropy, continued from the converged state, 3 runs (8 atoms, 512 k-points, spin-polarised): from 6.0 min to 38 min (13,824-point k-mesh for the non-self-consistent bands) on 4 vCPUs (Intel Xeon), summing to 65 min.", "Together these used 4.6 vCPU-hours."]}}